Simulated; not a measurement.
{"formula": "V2O5", "space_group": "Cmcm", "property": "refractive index and optical absorption", "method": {"name": "r²SCAN+rVV10 by independent particles, moved to HSE06's gap, without excitons, local fields, phonons or spin–orbit coupling", "program": "dft", "known_error": "In our tests on 54 crystals with direct gaps over 1.2 eV, it missed the refractive index measured below the gap by 3% on average, while Abbe numbers were about a quarter too high, and absorption near the edge was often only half the measured."}, "notes": ["Local fields would lower the index and the absorption most for light polarised perpendicular to its layers. In our tests on four layered semiconductors, that index less the one within the layers was 0.2 to 0.6 too high, so a large birefringence may be half the real one, and a small one many times too small or of the wrong sign.", "The onsets share the error of HSE06's gap. In our tests on 25 oxides of early transition metals to which it gave 2 to 4 eV, HSE06 missed the measured gap, mostly an edge of absorption, by 0.4 eV on average, and was usually too wide.", "The remaining notes are on the crystal's structure and ground state.", "In our tests on thirteen oxides of pentavalent V, the gap in r²SCAN was from 13% narrower than the measured one to 30% wider, and more often wider."], "caution": "The crystal's structure or ground state is in some doubt; see the notes after the results.", "values": {"refractive_index_at_long_wavelengths": 2.1, "electronic_permittivity": 4.42, "refractive_index_at_589_nm": 2.19, "refractive_index_at_589_nm_by_polarisation": {"along a": 2.15, "along b": 2.19, "along c": 2.22}, "birefringence_at_long_wavelengths": 0.066, "birefringence_at_589_nm": 0.073, "abbe_number": 17, "onset_of_direct_absorption_at_1_per_μm_eV": 4.08, "onset_above_band_gap_eV": 0.38, "onset_of_direct_absorption_at_10_per_μm_eV": 4.13, "direct_absorption_at_589_nm_per_μm": 0, "efficiency_of_an_ideal_solar_cell_0.5_μm_thick_by_direct_absorption_percent": 0.0}, "measured": ["Measured on V2O5 (Pmmn): electronic permittivity 4.", "Measured on V2O5 (Pmmn): refractive index 2.42."], "structure": {"cell": {"a": 3.529, "b": 9.737, "c": 11.371}, "sites": [["V", "8f", 0, 0.2031, 0.1047], ["O", "4c", 0, 0.2706, 0.25], ["O", "8f", 0, 0.0433, 0.1197], ["O", "8f", 0, 0.2506, 0.5682]], "relaxed_in": "r²SCAN+rVV10", "starting_structure": "a calculated one from the Alexandria database"}, "ground_state": {"method": "r²SCAN+rVV10", "program": "dft", "energy_above_hull_meV_per_atom": 58, "magnetic_order": "none"}, "notes_on_the_results": {"notes": ["Every transition is moved up by 1.26 eV, which makes the least direct gap 3.95 eV, as in HSE06. The band gap in HSE06 is 3.70 eV, and without phonons nothing is absorbed between the two.", "The transition across r²SCAN+rVV10's least direct gap, at Γ, is forbidden or nearly so: its Kane energy 2|p|²/m is under 0.01 eV. The first transition at that point whose mean Kane energy is 1 eV or more lies 1.58 eV higher.", "The polarisations' onsets lie close together: their spread, from where one reaches 1 per μm to where all do, is 0.07 eV.", "Up to 11 eV, the mean ε₂, smoothed, has peaks of 6.5 at 4.3 eV, 5.9 at 6.0 eV, 5.8 at 7.6 eV and 6.0 at 9.2 eV.", "The remaining notes are on the crystal's structure and ground state.", "The crystal lies 58 meV per atom above another structure of this formula, one from our own calculations in space group P4/n.", "Another structure of this formula, a measured one (COD 2020756) in space group Pmmn, lies 44 meV per atom below the crystal."]}, "run_times": {"this_property": ["HSE06 single point with band energies (14 atoms, 54 k-points, bands at 8 k-points): 21 s on 16 vCPUs (AMD EPYC).", "r²SCAN+rVV10 single point with independent-particle optics, 2 runs (14 atoms, 96 k-points): 25 s (1 k-point for the optics, 43 empty bands) and 2.0 min (63 empty bands) on 4 vCPUs (AMD EPYC).", "Together these used 15 vCPU-minutes."]}}